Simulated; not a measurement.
{"formula": "Ba3CoSb2O9", "space_group": "P6_3/mmc", "property": "lattice thermal conductivity", "of": {"temperature_K": 300}, "method": {"name": "the phonons' Boltzmann equation with three-phonon, four-phonon and isotope scattering but none by spins, and wave-like tunnelling between branches, on forces from r²SCAN+U", "program": "The DFT code, phono3py 4.13 and FourPhonon 1.3, with our own scripts for the force constants", "known_error": "In our test of r²SCAN near 300 K on 44 crystals that are bonded in three dimensions, it lay typically 13% above single crystals' measured values and 50% above polycrystals', and one in ten was off by a factor of 2. None of those was a metal or a magnet, or held hydrogen."}, "notes": ["The conductivity is a mean over directions, for the perfect lattice as it is at 0 K, whether or not that survives to this temperature.", "The force constants were fitted to the forces in 22 randomly displaced supercells, with Born charges found by perturbation theory with PBEsol+U, on the crystal as relaxed in that, with a U of 3.32 eV on Co.", "The strongest bonds set the cubic forces' share, which says little of a loosely held atom.", "The carriers' medians are weighted by the heat that each mode carries, and that of the free path needn't be the product of the other two. These medians follow whichever modes still carry the heat, so more scattering can raise them.", "Branches are counted from the lowest at each wavevector.", "The phonons' mesh has 147 wavevectors, and a listed mode's share of the heat is that of all its equivalent wavevectors together. The modes nearest Γ also stand for the longer waves that the mesh misses, so their shares, and those of the lowest frequencies, depend on the mesh. The four-phonon rates are sampled at random, so the lifetime and share of a mode that is scattered mostly that way can be far off.", "Tunnelling between branches is in the conductivity, and is left out of the shares of the heat and of the medians.", "An element's sites are numbered in the order in which the structure lists them.", "The heat capacity and the diffusivity too are the vibrations' alone.", "Wavevectors q are in the reciprocal axes of the conventional cell.", "The values leave out spin–orbit coupling.", "The remaining notes are on the crystal's structure and ground state.", "In our tests on oxides, the gap in r²SCAN with a U missed measured ones by 0.5 eV on average, and was about as often too wide as too narrow.", "r²SCAN+U can choose the wrong magnetic order, or give one to a crystal that really has none."], "structure": {"cell": {"a": 5.868, "c": 14.514}, "sites": [["Ba", "2b", 0, 0, 0.25], ["Ba", "4f", "1/3", "2/3", 0.0877], ["Co", "2a", 0, 0, 0], ["Sb", "4f", "1/3", "2/3", 0.6518], ["O", "6h", 0.5186, 0.0372, 0.25], ["O", "12k", 0.1696, 0.3392, 0.5844]], "relaxed_in": "r²SCAN+U (U = 2.3 eV on Co)", "starting_structure": "a measured one from the Crystallography Open Database"}, "values": {"conductivity_W_per_m_K": 2.0, "conductivity_by_axis_W_per_m_K": {"a": 2.0, "b": 2.0, "c": 2.0}, "isotopically_pure_conductivity_W_per_m_K": 2.0, "conductivity_in_100_nm_grains_W_per_m_K": 1.8, "frequency_below_which_heat_is_carried_in_100_nm_grains_cm-1": {"50%": 81, "90%": 344}, "percent_of_heat_by_the_lowest_three_branches_in_100_nm_grains": 31, "lattice_thermal_diffusivity_mm2_per_s": 0.84, "isochoric_heat_capacity_MJ_per_m3_K": 2.35, "heat_carriers": {"median_free_path_nm": 5.6, "median_speed_km_per_s": 2.3, "median_lifetime_ps": 2.7, "percent_of_heat_capacity_that_carries_half_the_heat": 2.2}, "frequency_below_which_heat_is_carried_cm-1": {"50%": 68, "90%": 336}, "percent_of_heat_by_frequency_cm-1": {"0 to 50": 32, "50 to 100": 32, "100 to 150": 13, "150 to 200": 4, "200 to 250": 3, "250 to 300": 3, "300 to 350": 3, "350 to 400": 2, "400 to 450": 2, "over 450": 4}, "percent_of_heat_by_branch": {"1": 12, "2": 19, "3": 2, "4": 10, "5": 2, "6": 1, "7 to 90": 54}, "modes_that_carry_the_most_heat": [{"branch": 2, "at": "q = (1/7, 0, 1/3)", "equivalent_wavevectors": 12, "frequency_cm-1": 39, "speed_km_per_s": 3.0, "lifetime_ps": 11, "percent_of_heat": 7.4}, {"branch": 4, "at": "q = (1/7, 0, 0)", "equivalent_wavevectors": 6, "frequency_cm-1": 50, "speed_km_per_s": 5.1, "lifetime_ps": 4.8, "percent_of_heat": 5.9}, {"branch": 2, "at": "q = (1/7, 0, 0)", "equivalent_wavevectors": 6, "frequency_cm-1": 27, "speed_km_per_s": 2.7, "lifetime_ps": 11, "percent_of_heat": 4.0}, {"branch": 7, "at": "q = (1/7, 0, 1/3)", "equivalent_wavevectors": 12, "frequency_cm-1": 59, "speed_km_per_s": 4.5, "lifetime_ps": 2.1, "percent_of_heat": 3.4}, {"branch": 11, "at": "q = (1/7, 1/7, 1/3)", "equivalent_wavevectors": 12, "frequency_cm-1": 85, "speed_km_per_s": 3.4, "lifetime_ps": 3.6, "percent_of_heat": 2.7}, {"branch": 1, "at": "q = (1/7, 0, 0)", "equivalent_wavevectors": 6, "frequency_cm-1": 21, "speed_km_per_s": 2.3, "lifetime_ps": 9.0, "percent_of_heat": 2.3}, {"branch": 1, "at": "q = (1/7, 0, 1/3)", "equivalent_wavevectors": 12, "frequency_cm-1": 32, "speed_km_per_s": 2.6, "lifetime_ps": 4.3, "percent_of_heat": 2.3}, {"branch": 1, "at": "q = (1/7, 1/7, 1/3)", "equivalent_wavevectors": 12, "frequency_cm-1": 48, "speed_km_per_s": 2.6, "lifetime_ps": 5.2, "percent_of_heat": 2.3}], "heat_capacity_weighted_anharmonic_linewidth_percent_of_frequency": 3.3, "cubic_forces_at_classical_thermal_displacements_percent_of_harmonic": 16, "four_phonon_percent_of_heat_carrying_phonons_scattering": 23, "tunnelling_percent_of_conductivity": 20}, "ground_state": {"method": "r²SCAN+U", "program": "dft", "energy_above_hull_meV_per_atom": 0, "magnetic_order": "antiferromagnetic"}, "notes_on_the_results": {"notes": ["The forces are those of the antiferromagnetic state that was calculated, at 0 K. Its spins or orbitals then have less symmetry than the crystal, so the fit averages the force constants over their domains, and misses the harmonic forces by 0.6%. Heat that the spins carry is left out, and so is their scattering of phonons. That scattering would lower the lattice's part, above all where the spins are disordered. In our test at 300 K, MnF₂, MnO and MnTe, and NiO and Fe₂O₃ with a U, came out at 0.7 to 1.4 times their measured conductivities, but Cr₂O₃ at 3.4 times.", "The conductivity would be 38% higher without four-phonon scattering, and 1% lower in the relaxation-time approximation.", "Our own correction for the longest sound waves, which phono3py's mesh samples poorly, gives 10% of the conductivity.", "The grains' walls are taken to scatter every phonon. The conductivity in grains includes 0.40 W/(m K) of tunnelling, which was calculated again with the walls' scattering added to the modes' widths.", "Tunnelling isn't calculated again for the mean values without four-phonon scattering and with one isotope of each element, but is held at 0.40 W/(m K).", "By the fitted force constants, the lowest optical mode at Γ is 38 cm⁻¹, with 62% of its kinetic energy on O (58% on O2), 21% on Sb and 17% on Ba (17% on Ba2); and the lowest mode of the waves that double the cell, at A, is 28 cm⁻¹, moving the atoms mostly perpendicular to c, with 48% of its kinetic energy on Ba (34% on Ba2 and 14% on Ba1), 26% on Sb and 18% on O (13% on O2). Under 40 cm⁻¹ the fit can be off by tens of cm⁻¹, and can hide a weak instability. A mode can be low because its atoms are heavy, so these shares needn't show which atom is held most loosely.", "A separate calculation of its harmonic spectrum, by frozen waves, found no imaginary mode at its own wavevectors."]}, "run_times": {"this_property": ["Drawing of randomly displaced supercells: 3 s on 4 vCPUs (AMD EPYC).", "r²SCAN+U single point, 26 runs (spin-polarised): from 62 s (180 atoms, 1 k-point) to 6.1 min (300 atoms, 2 k-points) on 16 vCPUs (AMD EPYC), summing to 86 min.", "PBEsol+U single point, 3 runs (60 atoms, spin-polarised): from 17 s (12 k-points) to 35 s (48 k-points) on 16 vCPUs (AMD EPYC), summing to 71 s.", "PBEsol+U search for the lowest filling of the orbitals (60 atoms, 4 k-points, spin-polarised, light settings): 2.7 min on 16 vCPUs (AMD EPYC).", "PBEsol+U relaxation (60 atoms, 12 k-points, spin-polarised, 6 steps): 45 s on 16 vCPUs (AMD EPYC).", "PBEsol+U single point with band energies, 2 runs (60 atoms, 48 k-points, spin-polarised): 50 s (bands at 14 k-points) and 98 s (bands at 40 k-points) on 16 vCPUs (AMD EPYC).", "PBEsol+U DFPT permittivity and Born charges with their ground state (60 atoms, 24 k-points, further k-points of its own for the field's response, spin-polarised): 6.3 min on 16 vCPUs (AMD EPYC).", "phono3py and FourPhonon, phonon Boltzmann transport with three-phonon scattering and randomly sampled four-phonon processes, after a fit of force constants to given forces (30 atoms, 147 three-phonon q-points): 3.0 min on 16 vCPUs (AMD EPYC).", "Together these used 27 vCPU-hours."]}}